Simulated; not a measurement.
{"formula": "TeSe2", "space_group": "P-3m1", "property": "orbital make-up of the electronic states", "method": {"name": "r²SCAN+rVV10, with Löwdin's projections of the states", "program": "our DFT code", "known_error": "In our tests on 61 crystals, our DFT code and VASP agreed within 0.05 eV on a centre and 1 point on a share nine times in ten, but another choice of orbitals often changes a share by 10 to 60% of itself, and typically moves a centre by 0.1 eV, or by 0.3 for an early metal's d and 0.7 for a metal's p."}, "notes": ["Our DFT code projects the states on free atoms' orbitals, made orthogonal by Löwdin's method, and our own script averages over energy, so counts and shares are approximate.", "A shell's centre is the mean energy of the middle 80% of its filled states, over all its element's atoms, and its marks are the means around their 10% and 90% points. Its count includes its share of the bonds, so a formally empty shell has one too.", "Energies are from the valence-band top, and states are counted down to −17 eV. A shell may have gaps between its marks, so its centre is a mean and needn't be a level. Weight in a distant band can pull a mark far out, and the centre too.", "The shares of the highest filled and the lowest empty state are means over any states that are degenerate with them. Those within 0.3 eV can differ, since a flatter band nearby can outweigh that state.", "The rest of the states lies in shells that aren't named, such as most elements' outer s, or in no orbital, as between the atoms.", "These states are calculated without spin–orbit coupling, which would split Se 4p and Te 5p, and could mix or swap the make-up of the band edges.", "The remaining notes are on the crystal's structure and ground state.", "With spin–orbit coupling a gap in r²SCAN+rVV10 is usually too narrow, so it needn't be nearer the real one than the gap without."], "caution": "Some of these results are doubtful; see the notes after them.", "values": {"filled_shells": {"Te 5s": {"electrons_per_atom": 2.0, "centre_eV": -11.52, "lower_mark_eV": -14.9, "upper_mark_eV": -3.2}, "Te 5p": {"electrons_per_atom": 3.2, "centre_eV": null, "lower_mark_eV": null, "upper_mark_eV": -2.9}, "Se 4p": {"electrons_per_atom": 4.4, "centre_eV": -2.61, "lower_mark_eV": -5.9, "upper_mark_eV": -0.7}}, "shares_within_0.3_eV_of_the_valence_band_top_percent": {"Se 4p": 82, "Te 5s": 12, "Te 5p": 3, "the rest": 3}, "shares_within_0.3_eV_of_the_conduction_band_bottom_percent": {"Te 5p": 46, "Se 4p": 37, "Te 5s": 3, "the rest": 14}, "shares_of_the_highest_filled_state_percent": {"Se 4p": 79, "Te 5s": 15, "the rest": 6}, "shares_of_the_lowest_empty_state_percent": {"Te 5p": 62, "Se 4p": 19, "the rest": 19}}, "structure": {"cell": {"a": 3.944, "c": 6.107}, "sites": [["Te", "1a", 0, 0, 0], ["Se", "2d", "1/3", "2/3", 0.2727]], "relaxed_in": "r²SCAN+rVV10", "starting_structure": "a calculated one from the Alexandria database"}, "ground_state": {"method": "r²SCAN+rVV10", "program": "our DFT code", "energy_above_hull_meV_per_atom": 12, "magnetic_order": "none"}, "notes_on_the_results": {"notes": ["Part of Te 5p lies far down, among the s bands, which pull its lower mark down to −10.3 eV, and can pull its centre too, which comes out at −4.80 eV, so neither is given as a value.", "At the conduction-band bottom the band is so light that few k-points lie near it, so the shares within 0.3 eV of it may be off by 10 points.", "The remaining notes are on the crystal's structure and ground state.", "The crystal lies 12 meV per atom above another structure of this formula, one from the Materials Project in space group C2, whose strongest bonds, judged by their lengths, form chains.", "In r²SCAN+rVV10, a gap as narrow as this crystal's is often half the real one, or less."]}, "run_times": {"this_property": ["Our DFT code, r²SCAN+rVV10 single point with density of states (3 atoms, 405 k-points, 2,304-point k-mesh for the density of states): 15 s on 4 vCPUs (AMD EPYC)."]}}